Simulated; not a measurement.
{"formula": "CaB6O10", "space_group": "P2_1/c", "property": "large polarons", "method": {"name": "r²SCAN, by Fröhlich's model and Feynman's solution of it, from the band masses, the Born charges and the vibrations at Γ", "program": "dft", "known_error": "In our tests on six simple semiconductors and halides, the electrons' coupling lay within 20% of the value that follows from measurements in five (listed by Devreese, arXiv:cond-mat/0004497) and was half of it in CuCl (whose measured phonon we took from memory), and holes, edges of d or f bands and compounds of Pb, Bi or Po weren't tested."}, "notes": ["Masses are in electron masses, at the polar phonons' energy from each band edge, and α is the Fröhlich coupling. The model leaves out short-range forces, which can trap a carrier whatever its α.", "Here k is in the reciprocal vectors of the cell that is given.", "The remaining notes are on the crystal's structure and ground state.", "The gap in r²SCAN is typically 20 to 30% too narrow, by our tests."], "caution": "Some of these results are doubtful; see the notes after them.", "values": {"electron_frohlich_coupling": 2.45, "electron_polaron_binding_meV": 203, "electron_polaron_mass_m_e": 1.1, "hole_frohlich_coupling": 11.4, "hole_polaron_binding_meV": null, "hole_polaron_mass_m_e": null, "mean_longitudinal_polar_phonon_meV": 80}, "structure": {"cell": {"a": 9.81, "b": 8.715, "c": 9.094, "beta": 116.8}, "sites": [["Ca", "4e", 0.2208, 0.1155, 0.4611], ["B", "4e", 0.0824, 0.0254, 0.7641], ["B", "4e", 0.0815, 0.735, 0.3776], ["B", "4e", 0.2167, 0.53, 0.5624], ["B", "4e", 0.3251, 0.5542, 0.2532], ["B", "4e", 0.4433, 0.1199, 0.2808], ["B", "4e", 0.4981, 0.2277, 0.0596], ["O", "4e", 0.0237, 0.6331, 0.2495], ["O", "4e", 0.0509, 0.6124, 0.8504], ["O", "4e", 0.1547, 0.0768, 0.9362], ["O", "4e", 0.169, 0.6822, 0.5344], ["O", "4e", 0.1961, 0.033, 0.6982], ["O", "4e", 0.3189, 0.0064, 0.219], ["O", "4e", 0.3741, 0.6382, 0.3966], ["O", "4e", 0.4048, 0.549, 0.1632], ["O", "4e", 0.4216, 0.2308, 0.1531], ["O", "4e", 0.4302, 0.1902, 0.4192]], "relaxed_in": "r²SCAN", "starting_structure": "a calculated one from the Materials Project"}, "ground_state": {"method": "r²SCAN", "program": "dft", "energy_above_hull_meV_per_atom": 0, "magnetic_order": "none"}, "notes_on_the_results": {"notes": ["ε∞ is 2.56 and ε₀ is 5.51, and 1/ε∞ − 1/ε₀, as a mean over directions, is 0.209. The longitudinal polar modes that screen most lie between 18 and 187 meV. One mean stands for them only roughly.", "Electrons, at Γ: the conductivity mass is 0.66, and α uses ⟨√m⟩² = 0.66. Summed over the polar modes, α is 2.45, and with a mean phonon of 80 meV the length √(ħ/2mω) is 8.5 Å. The polaron is bound by 203 meV, and its mass is 1.1.", "Holes, at a point near k = (0.32, 0, −0.11): the conductivity mass is 12, and α uses ⟨√m⟩² = 14. Summed over the polar modes, α is 11.36, and with a mean phonon of 80 meV the length √(ħ/2mω) is 1.8 Å. The polaron is bound by 1320 meV, and its mass is 3400. The polaron's binding and mass count as no value, since so strongly coupled a carrier may well trap itself and hop, which a large polaron's model doesn't describe."]}, "run_times": {"this_property": ["r²SCAN DFPT Γ-point phonons, permittivity and Born charges with their ground state (68 atoms, 16 k-points, further k-points of its own for the field's response): 4.7 min on 16 vCPUs (AMD EPYC).", "r²SCAN single point with band energies, 3 runs (68 atoms, 16 k-points): from 10 s (bands at 1 k-point) to 1.7 min (bands at 197 k-points) on 16 vCPUs (AMD EPYC), summing to 2.5 min.", "Together these used 1.9 vCPU-hours."]}}